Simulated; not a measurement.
{"formula": "PbHgGa2I8", "space_group": "C2/m", "property": "Bader charges", "method": {"name": "r²SCAN+rVV10, with Bader's analysis of the density", "program": "our DFT code", "known_error": "In our tests on over 100 crystals, our DFT code's and VASP's mean charges of an element differed by 0.01 e in the median, and by about 0.3 e at most, in perchlorates, where our DFT code's match a calculation with all the electrons."}, "notes": ["A Bader charge is not an oxidation state: in a salt it's usually smaller, and in an alloy it also counts how the atoms share the space.", "Our own script averages the atoms' charges, and gives any maximum of the density on a bond between two like atoms of a non-metal or metalloid to those atoms.", "The values leave out spin–orbit coupling.", "The remaining notes are on the crystal's structure and ground state.", "Without spin–orbit coupling, the gap in r²SCAN+rVV10 of a compound of Pb, Bi or Po can be far wider than the real one, as it is in PbTe and Bi₂Te₃.", "With spin–orbit coupling a gap in r²SCAN+rVV10 is usually too narrow, so it needn't be nearer the real one than the gap without."], "caution": "The crystal's structure or ground state is in some doubt; see the notes after the results.", "structure": {"cell": {"a": 12.45, "b": 8.646, "c": 10.378, "beta": 114.72}, "sites": [["Pb", "2a", 0, 0, 0], ["Hg", "2c", 0, 0, 0.5], ["Ga", "4i", 0.4113, 0, 0.1905], ["I", "4i", 0.2417, 0, 0.941], ["I", "4i", 0.3228, 0, 0.3698], ["I", "8j", 0.0579, 0.2716, 0.2373]], "relaxed_in": "r²SCAN+rVV10", "starting_structure": "a calculated one from the Alexandria database"}, "values": {"mean_charges_e": {"Pb": 1.05, "Hg": -0.02, "Ga": 1.04, "I": -0.39}, "mean_basin_volumes_Å3": {"Pb": 27.7, "Hg": 49.9, "Ga": 15.4, "I": 48.5}}, "ground_state": {"method": "r²SCAN+rVV10", "program": "our DFT code", "energy_above_hull_meV_per_atom": 67, "magnetic_order": "none"}, "notes_on_the_results": {"notes": ["The basins leave out 2% of the cell, where the density is under 0.001 electrons per bohr³.", "The remaining notes are on the crystal's structure and ground state.", "The crystal's relaxation moved far from the starting structure."]}, "run_times": {"this_property": ["Our DFT code, r²SCAN+rVV10 single point with Bader charges (12 atoms, 75 k-points): 23 s on 16 vCPUs (Intel Xeon)."]}}